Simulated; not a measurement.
{"formula": "C8H10N2OS", "space_group": "P-1", "property": "refractive index and optical absorption", "method": {"name": "r²SCAN+rVV10 by independent particles, moved to HSE06's gap, without excitons, local fields, phonons or spin–orbit coupling", "program": "dft", "known_error": "In our tests on three crystals of molecules or rare-gas atoms the refractive index was 6 to 9% too high, partly because their relaxed cells are denser than the measured ones."}, "notes": ["Local fields, which are strong in a molecule or a molecular ion, would lower the index most along its bonds, and can halve the birefringence, though they hardly changed a carbonate's.", "The onsets rest on HSE06's gap, which is too narrow in such crystals, and leave out excitons, which lower a real edge and so take back much of that error, or reverse it. In our two tests, that gap lay 0.3 and 0.4 eV above the measured edge of absorption.", "Coordinates of k are in the reciprocal axes of the conventional cell.", "The remaining notes are on the crystal's structure and ground state.", "In a crystal of molecules, the gap in r²SCAN+rVV10 was typically 35 to 45% narrower than by G₀W₀ in our tests."], "values": {"refractive_index_at_long_wavelengths": 1.81, "electronic_permittivity": 3.26, "refractive_index_at_589_nm": 1.86, "refractive_index_at_589_nm_by_polarisation": {"at 45° from c": 1.62, "at 39° from b": 1.85, "at 49° from c": 2.07}, "birefringence_at_long_wavelengths": 0.391, "birefringence_at_589_nm": 0.449, "abbe_number": 20, "onset_of_direct_absorption_at_1_per_μm_eV": 4.44, "onset_above_band_gap_eV": 0.09, "onset_of_direct_absorption_at_10_per_μm_eV": 4.48, "direct_absorption_at_589_nm_per_μm": 0, "efficiency_of_an_ideal_solar_cell_0.5_μm_thick_by_direct_absorption_percent": 0.0}, "structure": {"cell": {"a": 6.675, "b": 8.339, "c": 8.817, "alpha": 65.04, "beta": 70.55, "gamma": 82.09}, "sites": [["C", "2i", 0.0045, 0.0049, 0.2827], ["C", "2i", 0.0065, 0.7643, 0.9876], ["C", "2i", 0.0259, 0.5141, 0.2513], ["C", "2i", 0.082, 0.3908, 0.869], ["C", "2i", 0.2033, 0.824, 0.9661], ["C", "2i", 0.2253, 0.5713, 0.2283], ["C", "2i", 0.3121, 0.7266, 0.0862], ["C", "2i", 0.3928, 0.3086, 0.4037], ["H", "2i", 0.0335, 0.1001, 0.7466], ["H", "2i", 0.0466, 0.6042, 0.6361], ["H", "2i", 0.1151, 0.9546, 0.3591], ["H", "2i", 0.1406, 0.949, 0.6441], ["H", "2i", 0.2355, 0.4359, 0.8529], ["H", "2i", 0.2734, 0.9451, 0.8574], ["H", "2i", 0.274, 0.2598, 0.2398], ["H", "2i", 0.3937, 0.5539, 0.3965], ["H", "2i", 0.3961, 0.0822, 0.3714], ["H", "2i", 0.4656, 0.7726, 0.0695], ["O", "2i", 0.109, 0.1501, 0.1253], ["N", "2i", 0.3372, 0.4794, 0.3517], ["N", "2i", 0.3417, 0.2088, 0.3375], ["S", "2i", 0.472, 0.779, 0.4452]], "relaxed_in": "r²SCAN+rVV10", "starting_structure": "a measured one from the Crystallography Open Database"}, "ground_state": {"method": "r²SCAN+rVV10", "program": "dft", "energy_above_hull_meV_per_atom": 181, "magnetic_order": "none"}, "notes_on_the_results": {"notes": ["Every transition is moved up by 0.80 eV, which makes the least direct gap 4.44 eV, as in HSE06. The band gap in HSE06 is 4.35 eV, and without phonons nothing is absorbed between the two.", "The transition across r²SCAN+rVV10's least direct gap, at a point near k = (0.3, −0.01, 0.26), is allowed: its Kane energy 2|p|²/m is 1.17 eV, as a mean over polarisations.", "Some polarisation reaches 1 per μm at 4.44 eV, and at 4.78 eV all of them do, a spread of 0.35 eV. The first polarisation lies at 58° from b and the last at 38° from c, 90° apart.", "Up to 11 eV, the mean ε₂, smoothed by 0.1 eV, has 5 peaks, of which the lowest in energy and the most prominent are 4.6 at 5.0 eV, 3.8 at 6.4 eV, 2.1 at 7.0 eV and 2.1 at 9.6 eV."]}, "run_times": {"this_property": ["HSE06 single point with band energies (44 atoms, 12 k-points, bands at 7 k-points): 22 s on 16 vCPUs (AMD EPYC).", "r²SCAN+rVV10 single point with independent-particle optics (44 atoms, 45 k-points, 168 bands, k·p interpolation between the k-points): 36 s on 16 vCPUs (AMD EPYC).", "r²SCAN+rVV10 single point with independent-particle optics (44 atoms, 45 k-points, 1 k-point for the optics, 66 empty bands): 23 s on 16 vCPUs (AMD EPYC).", "Together these used 22 vCPU-minutes."]}}